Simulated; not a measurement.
{"formula": "RbNa2BiCl6", "space_group": "R3", "property": "spin–orbit splittings at the band edges", "method": {"name": "r²SCAN with spin–orbit coupling", "program": "dft", "known_error": "In our tests on 11 semiconductors with no atom heavier than tellurium, r²SCAN's split-off energies were typically 5% under the measured ones (in Carrier and Wei, arXiv:cond-mat/0403409), while its gaps are usually too narrow, and its spin splittings have had only one test against measurement (Sakano et al., arXiv:1205.3005)."}, "notes": ["The bands, and so the gap, were made self-consistent with spin–orbit coupling, with no atom moved.", "Coordinates of k are in the reciprocal axes of the conventional cell.", "The remaining notes are on the crystal's structure and ground state.", "Without spin–orbit coupling, the gap in r²SCAN+rVV10 of a compound of Pb, Bi or Po can be far wider than the real one, as it is in PbTe and Bi₂Te₃.", "With spin–orbit coupling a gap in r²SCAN+rVV10 is usually too narrow, so it needn't be nearer the real one than the gap without."], "values": {"r²SCAN_gap_without_the_coupling_eV": 4.48, "r²SCAN_gap_with_the_coupling_eV": 3.41, "valence_top_at": "near k = (0.33, −0.25, 0.08)", "conduction_bottom_at": "near k = (0, 0, 1)", "valence_spin_splitting_meV": 22, "conduction_spin_splitting_meV": 26, "conduction_spin_splitting_coefficient_α_eV_Å": 0.16}, "structure": {"cell": {"a": 7.188, "c": 19.165}, "sites": [["Rb", "3a", 0, 0, 0], ["Na", "3a", 0, 0, 0.2076], ["Na", "3a", 0, 0, 0.7266], ["Bi", "3a", 0, 0, 0.529], ["Cl", "9b", 0.0107, 0.3397, 0.7943], ["Cl", "9b", 0.1001, 0.7471, 0.2879]], "relaxed_in": "r²SCAN+rVV10", "starting_structure": "a calculated one from the Alexandria database"}, "ground_state": {"method": "r²SCAN+rVV10", "program": "dft", "energy_above_hull_meV_per_atom": 28, "magnetic_order": "none"}, "notes_on_the_results": {"notes": ["Without the coupling, the conduction edge at the zone-boundary point k = (0, 0, 1.5) has three levels within 474 meV. With it, the second pair of levels there lies 1.70 eV higher than the first, and the third 2.08 eV higher. The closest fit to one threefold level has a split-off energy of 1.85 eV. That doesn't count as a value, since levels so far apart may be unrelated, and fit by chance.", "Without the coupling, the valence edge isn't a threefold level that lies clear of the other bands, so it gets no split-off energy.", "Spins at the valence edge: the band's two branches lie 22 meV apart. The edge is a valley away from the k-points at which time reversal makes them meet, so it has no linear coefficient. Of such points the band comes nearest to the edge at the zone-boundary point k = (0.5, 0, 0.5), 47 meV lower, near which its branches part by 2αk, with α of 0.06 eV Å roughly across [3 0 −1] and next to nothing along it.", "Spins at the conduction edge: the band's two branches lie 26 meV apart. The edge lies 0.164 Å⁻¹ from the zone-boundary point k = (0, 0, 1.5), where time reversal makes them meet, and 11 meV lower than the band there. Near that point they part by 2αk, with a linear coefficient α of 0.16 eV Å across [0 0 1] and 0.09 along it. The edge's offset is partly in a direction with less splitting, and parts the levels only as 0.096 Å⁻¹ would at the largest α. The spins point towards the point or away from it, in a radial pattern. Their component along any one axis makes up at most 49% of their squared length, with each direction of k weighted by its splitting squared. But the spin–orbit field that splits the branches keeps less to one axis than the spins do, since they follow it more fully along some axes than along others. The field's share, which is the largest α² over the sum of α² along α's three principal axes, is 43%, and counts as the overall share. Rashba's pattern makes up 0% of the spins' squared length, with the same weights."]}, "run_times": {"this_property": ["r²SCAN single point, 2 runs (10 atoms): 9 s (50 k-points) and 17 s (162 k-points) on 4 vCPUs (Intel Xeon).", "r²SCAN single point with band energies, 2 runs (10 atoms, 50 k-points): 13 s (bands at 18 k-points) and 27 s (bands at 41 k-points) on 4 vCPUs (Intel Xeon).", "r²SCAN+SOC single point with band energies (10 atoms, 50 k-points, with a search for the band edges over many further k-points): 18 s on 16 vCPUs (Intel Xeon).", "Together these used 9.2 vCPU-minutes."]}}